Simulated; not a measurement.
{"formula": "Hf2NiB2", "space_group": "Cmmm", "property": "Bader charges", "method": {"name": "r²SCAN, with Bader's analysis of the density", "program": "our DFT code", "known_error": "In our tests on over 100 crystals, our DFT code's and VASP's mean charges of an element differed by 0.01 e in the median, and by about 0.3 e at most, in perchlorates, where our DFT code's match a calculation with all the electrons."}, "notes": ["A Bader charge is not an oxidation state: in a salt it's usually smaller, and in an alloy it also counts how the atoms share the space.", "Our own script averages the atoms' charges, and gives any maximum of the density on a bond between two like atoms of a non-metal or metalloid to those atoms.", "Electrons between the atoms, as in an electride, count as an atom's unless the density has a maximum there.", "The values leave out spin–orbit coupling."], "caution": "The crystal's structure or ground state is in some doubt; see the notes after the results.", "structure": {"cell": {"a": 3.139, "b": 11.361, "c": 3.458}, "sites": [["Hf", "4i", 0, 0.1344, 0], ["Ni", "2c", 0.5, 0, 0.5], ["B", "4j", 0, 0.2911, 0.5]], "relaxed_in": "r²SCAN", "starting_structure": "a calculated one from the Open Quantum Materials Database"}, "values": {"mean_charges_e": {"Hf": 1.61, "Ni": -0.94, "B": -1.14}, "mean_basin_volumes_Å3": {"Hf": 12.5, "Ni": 15.9, "B": 10.3}}, "ground_state": {"method": "r²SCAN", "program": "our DFT code", "energy_above_hull_meV_per_atom": 90, "magnetic_order": "antiferromagnetic"}, "notes_on_the_results": {"notes": ["The remaining notes are on the crystal's structure and ground state.", "Only some starts reach its moments, and DFT often gives such a metal moments that the real one lacks, so this one's may not be real."]}, "run_times": {"this_property": ["Our DFT code, r²SCAN single point with Bader charges (10 atoms, 864 k-points, spin-polarised): 89 s on 16 vCPUs (Intel Xeon)."]}}